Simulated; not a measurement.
{"material": "amorphous Sn₅₇Si₂₉W₁₄ oxide", "nominal_atomic_percent": {"O": 68.15, "Si": 9.24, "Sn": 18.15, "W": 4.46}, "how_its_cells_were_made": "The learned potential PET-MAD-S 1.6 cooled 6 melts of about 100 atoms (starting temperature 3700 to 4400 K) at 82 to 96 K/ps, with its pressure corrected to DFT's, to 45% of their starting temperature, and then to 300 K in a few ps. VASP, in r²SCAN+rVV10 without spin, then relaxed each glass's atoms and volume at 0 K. Springs kept the hot anions from pairing. So fast a quench leaves more disorder than a real glass has, and the composition may really crystallise or unmix.", "cell": "Number 4 of 6. One cell's values scatter about the glass's.", "atoms_in_the_cell": {"O": 69, "Si": 9, "Sn": 18, "W": 5}, "structure": {"method": "A learned potential's quench, last relaxed in r²SCAN+rVV10 by our DFT code.", "cubic_cell_side_angstrom": 11.302, "positions_angstrom": {"O": [[5.6, 5.91, 7.69], [2.69, 2.27, 11.09], [8.23, 5.96, 6.8], [7.06, 3.54, 7.66], [6.67, 0.68, 6.62], [8.49, 6.96, 1.74], [6.79, 10.38, 1.65], [5.98, 8.48, 3.06], [1.46, 10.03, 2.85], [10.82, 1.16, 9.67], [10.8, 8.17, 2.49], [10.41, 10.95, 2.41], [3.29, 8.11, 3.99], [1.08, 4.99, 6.56], [1.05, 3.9, 1.5], [3.39, 3.49, 3.53], [1.93, 7.17, 7.8], [8.0, 11.23, 3.92], [1.68, 2.37, 6.31], [6.6, 4.61, 5.08], [5.85, 1.96, 3.94], [9.05, 0.3, 7.82], [9.81, 4.25, 6.07], [0.91, 3.65, 8.92], [3.17, 5.77, 5.29], [1.43, 5.96, 10.18], [6.35, 5.35, 0.8], [8.97, 4.87, 10.8], [5.56, 8.5, 8.4], [3.19, 0.72, 4.62], [1.93, 1.29, 2.23], [7.39, 3.65, 2.61], [0.43, 9.65, 0.45], [4.79, 1.99, 8.78], [9.13, 9.85, 0.44], [10.74, 5.96, 8.36], [5.94, 9.17, 11.0], [10.37, 9.92, 9.41], [8.57, 9.04, 3.28], [0.62, 4.45, 4.05], [0.28, 11.11, 7.42], [7.71, 9.57, 6.6], [5.32, 4.26, 10.02], [6.99, 10.58, 8.94], [9.38, 6.59, 4.2], [4.05, 10.16, 1.97], [8.29, 2.56, 5.33], [4.41, 7.52, 1.19], [4.45, 10.71, 9.52], [9.91, 4.57, 2.3], [4.08, 7.87, 6.42], [1.79, 7.63, 1.54], [8.44, 1.15, 1.77], [3.68, 7.67, 10.02], [2.33, 0.8, 8.77], [10.39, 7.67, 10.82], [10.86, 2.24, 2.98], [4.94, 3.17, 1.37], [2.16, 9.81, 5.67], [0.33, 7.46, 5.27], [3.57, 4.98, 0.61], [3.22, 4.98, 8.26], [3.89, 0.2, 7.05], [0.46, 0.43, 4.79], [4.43, 3.11, 6.19], [8.07, 7.65, 9.02], [6.53, 7.66, 5.39], [5.18, 5.79, 3.14], [5.26, 10.48, 4.73]], "Si": [[9.37, 7.58, 2.94], [0.81, 8.85, 1.85], [11.25, 3.84, 2.67], [3.95, 0.66, 8.64], [10.42, 9.26, 10.87], [10.48, 11.3, 8.54], [7.6, 11.0, 7.49], [5.13, 4.45, 0.27], [5.73, 9.71, 9.48]], "Sn": [[5.0, 1.11, 5.6], [5.46, 3.89, 3.36], [3.33, 10.11, 3.97], [2.77, 6.74, 0.15], [7.85, 1.93, 3.57], [7.02, 7.45, 7.37], [4.78, 6.9, 4.66], [2.84, 3.08, 1.58], [9.37, 6.43, 9.73], [10.83, 5.69, 5.28], [3.98, 6.98, 8.23], [7.02, 9.52, 4.66], [1.85, 0.41, 6.39], [1.25, 1.99, 9.87], [5.02, 3.86, 8.11], [8.23, 5.05, 1.34], [2.51, 3.88, 5.4], [2.14, 7.77, 5.82]], "W": [[8.51, 10.64, 1.98], [7.92, 4.2, 6.22], [1.19, 5.39, 8.45], [0.49, 0.61, 3.06], [5.3, 9.0, 1.46]]}}, "density": {"method": "The volume that VASP's r²SCAN+rVV10 gave after the learned potential's quench.", "known_error": "It was 4% from the measured density (root mean square) in 45 oxide glasses and dense films.", "g_per_cm3": 5.08}, "thermal_conductivity": {"method": "Calculated by the harmonic theory of Allen and Feldman, in r²SCAN+rVV10 without spin, by our plane-wave PAW DFT code. That relaxed the cell's atoms again at its volume, to 0.003 eV/Å, and found its force constants by perturbation theory, at 500 eV and Γ. They were interpolated to 4×4×4 wavevectors, with the long-ranged forces of the Born charges. A mode's diffusivity sums its couplings to the others by the heat flux, and we gave that sum's delta function a Gaussian's standard deviation of 1.2 meV, which is four spacings of the lower half of the modes. The modes have Bose–Einstein statistics, and the structure is frozen at every temperature. Anharmonicity, the long free paths of sound waves, any electrons' heat and a film's interfaces are left out.", "known_error": "It usually reads low, and it failed its check on films. For about 55 bulk oxide glasses at room temperature, it gave a median 0.8 of the measured value, and 0.65 to 1.1 for eight in ten. About a quarter of those were measured as diffusivities, which we multiplied by our own heat capacities. For 19 oxide and nitride films the median was 0.8 too, but that range was 0.5 to 1.6, and it predicted the changes between one laboratory's films no better than assuming none. In–Zn and In–Ga–Zn oxides read 0.45 to 0.75, and no oxide of Hf or Zr could be checked. Other temperatures are nearly unchecked, and the cold values can be much lower still, as Si₃N₄'s was at 100 K.", "at_300_k_w_per_m_k": 0.577, "along_x_y_and_z_at_300_k_w_per_m_k": [0.629, 0.563, 0.539], "by_temperature_w_per_m_k": {"100 K": 0.336, "150 K": 0.434, "200 K": 0.498, "250 K": 0.544, "300 K": 0.577, "400 K": 0.621, "500 K": 0.648, "600 K": 0.664}}, "dielectric_response": {"method": "Perturbation theory in r²SCAN+rVV10 by our DFT code, on a shifted 2×2×2 mesh, with the ions' part from the harmonic modes at Γ. One soft mode can dominate that part in a cell.", "known_error": "These weren't themselves checked against measurements. In 356 oxide cells both constants were a median 2% above those of a method in VASP, whose static constant erred by about 25% against measured oxides. That one was 1.6 to 1.8 times too high for five of nine films with much La or Zr, and only 0.4 to 0.6 of the four highest measured constants, those of Nb₂O₅, SrTa₂O₆, LaLuO₃ and a bismuth borate.", "electronic_dielectric_constant": 3.41, "static_dielectric_constant": 10.3, "mean_born_charges_e": {"O": -1.94, "Si": 3.58, "Sn": 4.03, "W": 5.83}}, "run_times": ["r²SCAN+rVV10 relaxation, perturbation theory with a field and Allen–Feldman sums in our DFT code (101 atoms): 664 s on 16 vCPUs (AMD EPYC)."]}